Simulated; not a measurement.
{"formula": "CeSi", "space_group": "Pnma", "property": "electric field gradients and quadrupole couplings", "method": {"name": "r²SCAN", "program": "dft", "known_error": "In our tests on 74 crystals, none a known magnet or with a U, 83 quadrupole couplings lay typically 10% from the measured ones, but small ones can be far off, and in four salts with nearly degenerate d orbitals Fe's Mössbauer splittings were mostly 1.6 to 3 times too large."}, "notes": ["The gradients are for atoms at rest. Vzz is the tensor's principal value of largest size.", "Spin–orbit coupling is left out, which can move the gradients at and beside Ce. In our tests it moved some heavy elements' by next to nothing, and Bi's in Bi₂Se₃ by over half.", "The gradients are those of the magnetic state, whose order, uneven filling of the orbitals or slight distortion can give a site a gradient or an asymmetry that the structure's symmetry forbids. Where it makes a site's atoms differ, the largest is given.", "The remaining notes are on the crystal's structure and ground state.", "A real form can lie above another if it is made at high pressure or temperature. DFT can also misrank two forms, as r²SCAN puts rutile above anatase, and hcp Co above bcc.", "r²SCAN leaves the 4f electron of trivalent Ce at the Fermi level, which can make an insulator a metal. A partly filled 4f shell has several states in r²SCAN, and a calculation can end in one that is up to 0.1 eV per atom above the lowest.", "r²SCAN can give a metal moments that are too large, or that the real one lacks, and can choose the wrong order."], "caution": "The crystal's structure or ground state is in some doubt; see the notes after the results.", "values": {"sites": {"Ce": {"Vzz_1e21_V_per_m2": null}, "Si": {"Vzz_1e21_V_per_m2": -3.16, "asymmetry": 0.75, "Vzz_axis": "at 88° to its shortest bond (to Si)"}}}, "structure": {"cell": {"a": 8.281, "b": 3.962, "c": 5.962}, "sites": [["Ce", "4c", 0.1795, 0.25, 0.1147], ["Si", "4c", 0.0334, 0.25, 0.6149]], "relaxed_in": "r²SCAN", "starting_structure": "a measured one from the Crystallography Open Database"}, "ground_state": {"method": "r²SCAN", "program": "dft", "energy_above_hull_meV_per_atom": 11, "magnetic_order": "ferromagnetic", "kind_of_order_is_decided_in_this_method": false}, "notes_on_the_results": {"notes": ["In 10²¹ V/m², Vzz comes out as +6.03 (asymmetry 0.35) at Ce. That isn't given as a value, since the f shell may be partly filled, and this calculation can't be relied on for which of its orbitals are filled.", "By Löwdin's projections, Si's p orbital along the axis of Vzz holds 1.10 electrons, and the two across it 0.92 each on average. These counts move charge from anions to cations, so they compare only between sites with like neighbours, and to about 0.03 electron. In our tests an imbalance of under 0.2 electron followed the gradient poorly.", "The remaining notes are on the crystal's structure and ground state.", "The crystal lies 11 meV per atom above another structure of this formula, one built by analogy with a form of LaSi, in space group Cmcm.", "The magnetic order is undecided, since the lowest states are too close to rank with confidence."]}, "run_times": {"this_property": ["r²SCAN single point with electric field gradients, 2 runs (8 atoms, spin-polarised): 2.8 min (960 k-points) and 7.2 min (1,960 k-points) on 16 vCPUs (AMD EPYC).", "r²SCAN single point (8 atoms, 432 k-points, spin-polarised): 2.5 min on 16 vCPUs (AMD EPYC).", "Together these used 3.3 vCPU-hours."]}}